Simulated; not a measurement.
{"material": "Pt₇Zn₁₂", "family": "alloyed compounds of solder joints and wire bonds", "design": {"compound": "Pt7Zn12", "pad_additive": "none", "pad_percent": 30, "solder_additive": "none", "solder_percent": 50}, "formula": "Pt7Zn12", "started_from": "a measured structure of the plain compound (Carl and Schubert, Journal of the Less-Common Metals 19, 279, 1969; Crystallography Open Database 1523368)", "space_group_of_that_start": "Pbam", "method": "r²SCAN, at 0 K, with the cell and atoms relaxed and without spin–orbit coupling", "check_against_measurements": {"summary": "For plain compounds the change of volume passed its check against diffraction, where differences between two missed by 1.6 percentage points (root mean square, 106 crystals), or 2.1 for those of Fe and Co (19). So did an additive's effect on it in alloys without Fe or Co, missing by 0.8 in 10 series. The heat was compared with calorimetry on 52 crystals, and on 11 additions, whose effects it missed by 3.7 kJ for each mole of atoms, against a bar of 2.5, and the energy above rivals is unchecked.", "properties": {"change of volume": {"bar": "missed, with an error in an additive's effect of 1.01 percentage points in alloys with Fe or Co, the only ones that missed, against a bar of 1 and 1.7 for predicting no change", "least_change_taken_as_resolved": "2.2 percentage points"}, "heat of reaction": {"bar": "missed, with an error in a change of 11 kJ for each mole of atoms, against a bar of 8 and 27 for predicting no change", "least_change_taken_as_resolved": "11.1 kJ/mol of atoms"}}}, "warnings": "The compound is in the lowest of the ordered structures that were tried, which isn't always the one that is known, and it may form only when hot or under pressure. Most measured compounds of Cu, Ni, Fe and Co give out more heat than is calculated, so a positive heat needn't mean that one doesn't form. The rivals are the elements and a list of binary compounds, calculated in the same way, with no solid solutions or ternary compounds. Phonons aren't tested.", "volume_change_on_forming_from_the_solid_elements_percent": -0.8, "heat_of_formation_kJ_per_mole_of_atoms": -52.26, "energy_above_its_rivals_kJ_per_mole_of_atoms": -7.3, "rivals_lowest_mixture_by_shares_of_the_atoms": {"Zn": 0.263, "PtZn": 0.737}, "largest_move_of_an_atom_on_relaxing_angstrom": 0.13, "largest_strain_of_the_cells_shape_percent": 0.3, "passes_the_test_of_stability": true, "test_of_stability": "On relaxing, no atom moves by over 0.6 Å and the cell's shape strains by at most 12%. The crystal also lies at most 5 kJ for each mole of atoms above its rivals, or, if the compound without additives already lies above its own rivals, at most 5 kJ more than that.", "volume_cubic_angstrom_per_atom": 14.63, "density_g_per_cm3": 12.845, "structure_before_relaxing": {"cell_angstrom": [[6.94, 0.0, 0.0], [0.0, 28.79, 0.0], [0.0, 0.0, 2.76]], "symbols": ["Pt", "Pt", "Pt", "Pt", "Pt", "Pt", "Pt", "Pt", "Pt", "Pt", "Pt", "Pt", "Pt", "Pt", "Zn", "Zn", "Zn", "Zn", "Zn", "Zn", "Zn", "Zn", "Zn", "Zn", "Zn", "Zn", "Zn", "Zn", "Zn", "Zn", "Zn", "Zn", "Zn", "Zn", "Zn", "Zn", "Zn", "Zn"], "fractional_positions": [[0.0, 0.0, 0.0], [0.5, 0.5, 0.0], [0.008, 0.146, 0.0], [0.992, 0.854, 0.0], [0.508, 0.354, 0.0], [0.492, 0.646, 0.0], [0.038, 0.72, 0.0], [0.962, 0.28, 0.0], [0.538, 0.78, 0.0], [0.462, 0.22, 0.0], [0.041, 0.569, 0.0], [0.959, 0.431, 0.0], [0.541, 0.931, 0.0], [0.459, 0.069, 0.0], [0.123, 0.07, 0.5], [0.877, 0.93, 0.5], [0.623, 0.43, 0.5], [0.377, 0.57, 0.5], [0.125, 0.639, 0.5], [0.875, 0.361, 0.5], [0.625, 0.861, 0.5], [0.375, 0.139, 0.5], [0.134, 0.218, 0.5], [0.866, 0.782, 0.5], [0.634, 0.282, 0.5], [0.366, 0.718, 0.5], [0.187, 0.491, 0.5], [0.813, 0.509, 0.5], [0.687, 0.009, 0.5], [0.313, 0.991, 0.5], [0.236, 0.801, 0.5], [0.764, 0.199, 0.5], [0.736, 0.699, 0.5], [0.264, 0.301, 0.5], [0.244, 0.902, 0.5], [0.756, 0.098, 0.5], [0.744, 0.598, 0.5], [0.256, 0.402, 0.5]]}, "structure_after_relaxing": {"cell_angstrom": [[6.9536, 0.0, 0.0], [-0.0, 28.8111, 0.0], [0.0, 0.0, 2.7749]], "symbols": ["Pt", "Pt", "Pt", "Pt", "Pt", "Pt", "Pt", "Pt", "Pt", "Pt", "Pt", "Pt", "Pt", "Pt", "Zn", "Zn", "Zn", "Zn", "Zn", "Zn", "Zn", "Zn", "Zn", "Zn", "Zn", "Zn", "Zn", "Zn", "Zn", "Zn", "Zn", "Zn", "Zn", "Zn", "Zn", "Zn", "Zn", "Zn"], "fractional_positions": [[0.0, 0.0, 0.0], [0.5, 0.5, 0.0], [0.00622, 0.14424, -0.0], [0.99378, 0.85576, 0.0], [0.50622, 0.35576, 0.0], [0.49378, 0.64424, -0.0], [0.03803, 0.7189, 0.0], [0.96197, 0.2811, 0.0], [0.53803, 0.7811, -0.0], [0.46197, 0.2189, 0.0], [0.03683, 0.56744, -0.0], [0.96317, 0.43256, 0.0], [0.53683, 0.93256, 0.0], [0.46317, 0.06744, -0.0], [0.12396, 0.07133, 0.5], [0.87604, 0.92867, 0.5], [0.62396, 0.42867, 0.5], [0.37604, 0.57133, 0.5], [0.13039, 0.64327, 0.5], [0.86961, 0.35673, 0.5], [0.63039, 0.85673, 0.5], [0.36961, 0.14327, 0.5], [0.14033, 0.21596, 0.5], [0.85967, 0.78404, 0.5], [0.64033, 0.28404, 0.5], [0.35967, 0.71596, 0.5], [0.18308, 0.49202, 0.5], [0.81692, 0.50798, 0.5], [0.68308, 0.00798, 0.5], [0.31692, 0.99202, 0.5], [0.22767, 0.80056, 0.5], [0.77233, 0.19944, 0.5], [0.72767, 0.69944, 0.5], [0.27233, 0.30056, 0.5], [0.25436, 0.89872, 0.5], [0.74564, 0.10128, 0.5], [0.75436, 0.60128, 0.5], [0.24564, 0.39872, 0.5]]}, "unused_percentage": "Where the design's additive is \"none\", nothing is added, and the percentage beside it has no effect.", "run_times": ["r²SCAN relaxation of the cell (38 atoms): 347 s on 16 vCPUs (AMD EPYC).", "r²SCAN relaxation of the cell (38 atoms): 424 s on 60 vCPUs (Intel Xeon).", "r²SCAN bands in the DFT code (38 atoms): 111 s on 60 vCPUs (AMD EPYC)."]}